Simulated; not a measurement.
{"formula": "TlHCO2", "space_group": "Pnna", "property": "point defect", "of": {"defect": "N on O's site"}, "method": {"name": "r²SCAN supercell at one k-point, searched from several starting structures in PBEsol, corrected for its size, and set against HSE06's band edges", "program": "VASP 6.6.1, with our DFT code for the band edges and the permittivity, and pydefect 0.10.1 for the correction", "known_error": "Twenty-four acceptors' levels were 0.26 eV from measured ones on average, and mostly too deep; formation energies were 0.5 eV off for Schottky and Frenkel pairs, nearly all in halides, and a like calculation of neutral oxygen vacancies was 0.8 eV off."}, "notes": ["Only the nearest neighbours are listed, so longer bonds may be left out. In such a compound of Tl, HSE06's gap may be too wide as well as too narrow, and the levels' depths err with it. The edges' error also passes into the formation energies of charged states, and of those with a shallow or localised carrier.", "The remaining notes are on the crystal's structure and ground state.", "The gap in r²SCAN is typically 20 to 30% too narrow, by our tests.", "With spin–orbit coupling a gap in r²SCAN is usually too narrow, so it needn't be nearer the real one than the gap without."], "caution": "Some of these results are doubtful; see the notes after them.", "values": {"host_band_gap_eV": 4.41, "stable_charges": [1, 0, -1], "transition_levels": [{"charges": "+1/0", "above_valence_band_eV": 0.99, "below_conduction_band_eV": 3.42}, {"charges": "0/-1", "above_valence_band_eV": 1.82, "below_conduction_band_eV": 2.58}], "formation_energy_with_fermi_level_at_valence_band_top_eV": {"+1": 1.83, "0": 2.82, "-1": 4.64}, "formation_energy_with_fermi_level_in_mid_gap_eV": 2.44, "growth_for_these_energies": {"chemical_potentials_from_elements_at_0_K_eV": {"N": -1.03, "O": -2.2}, "in_equilibrium_with": ["the phases into which the crystal would decompose, in its place", "elemental C", "N₂ gas at 1000 K and 1 bar", "solid H₂O from the Materials Project", "solid Tl₂CO₃ from the Materials Project", "solid TlHCO₃ (structure by analogy)"]}, "unpaired_electrons": {"+1": 0, "0": 1, "-1": 0}, "capture_of_a_carrier": {"charge_before": 0, "captures": "electron", "zero_phonon_line_eV": 2.59, "relaxation_energy_eV": 0.88, "mean_phonon_energy_meV": 79, "huang_rhys_factor": null, "classical_barrier_to_nonradiative_capture_eV": 0.83, "emission_peak_if_radiative_eV": 1.71, "emission_width_at_300_K_eV": 0.65}}, "structure": {"cell": {"a": 6.759, "b": 7.926, "c": 5.814}, "sites": [["Tl", "4c", 0.25, 0, 0.2364], ["H", "4d", 0.6659, 0.25, 0.25], ["C", "4d", 0.8296, 0.25, 0.25], ["O", "8e", 0.0842, 0.6702, 0.592]], "relaxed_in": "r²SCAN", "starting_structure": "a calculated one from the Materials Project"}, "ground_state": {"method": "r²SCAN", "program": "our DFT code", "energy_above_hull_meV_per_atom": 106, "magnetic_order": "none"}, "notes_on_the_results": {"notes": ["Charges from +1 to −1 were calculated, in a supercell of 80 atoms whose images lie 11.6 Å apart. There, at one mean-value k-point, away from Γ, VASP relaxed ten defect structures with PBEsol, and then, with r²SCAN, the best at each charge that the defect held. A relaxation stops, often at its first step in the second functional, once it is predicted to gain under 4 meV more in the first or 8 meV in the second, and that gain is counted. One that runs out of steps may have up to 50 meV left. The size correction (after Kumagai and Oba) uses a static permittivity of 7 to 23 by axis. Of two sites it is on the one that is lowest at a charge of −1, by 0.01 eV in PBEsol. Its other charges were started only there, and on another site its levels may differ.", "Aligned by the mean electrostatic potential, HSE06's valence-band top lies 0.42 eV below r²SCAN's, and its conduction-band bottom 0.26 eV above r²SCAN's, whose gap is 3.72 eV with the supercell's settings. These values leave out spin–orbit coupling, which narrows the ground state's gap by 0.26 eV. Unless it is said below, a deep level stays put while those edges move, so its depth changes by that edge's shift.", "At a charge of −1, it has 1 C at 1.28 Å, where O had 1 C at 1.26 Å. At a charge of 0, with one unpaired electron and 70% of the atoms' spin on one N, it has 1 C at 1.29 Å, where O had 1 C at 1.26 Å. At a charge of +1, it has 1 C at 1.31 Å, where O had 1 C at 1.26 Å, and lies 0.7 Å off the site, and one O atom has moved 0.8 Å towards the defect's site.", "By these energies the crystal can't form from H₂ and O₂ at 1000 K and 1 bar (−0.71 eV for H and −1.10 eV for O), so, of the growths that its competing phases allow, the one that needs the least of those gases is taken, whether or not it is the best. These energies put the crystal 106 meV per atom above its competing phases of other formulas, so it is taken as level with them, which narrows the chemical potentials' range or fixes them.", "At a charge of 0 the defect can capture an electron from the conduction-band bottom, which frees 2.59 eV. The atoms then move, by 7.2 amu^½ Å in mass-weighted distance, and give 0.88 eV to phonons, so the emission peaks at 1.71 eV. Of that relaxation, 0.36 eV is the correction for the cell's size, mostly for the ions' polarisation beyond it. The motion and its forces are only those within the cell. By the forces that set off that motion, the phonons' mean energy is 79 meV, and so the Huang–Rhys factor is 11. That makes the band 0.62 eV wide at half its height in the cold, and 0.65 eV at 300 K. The two states' parabolas cross 0.83 eV up, which is the classical barrier to capture without light. Any error in HSE06's gap passes into these energies. Stiff modes rule the phonons' mean energy, and far softer ones the atoms' motion, so that Huang–Rhys factor can't be trusted. The electron is taken from its band's edge, though by this method it first traps itself in this crystal, by 0.49 eV, which would lower the zero-phonon line by as much. In our tests in GaN, this method's emission peaks were 0.15 to 0.9 eV too low.", "No growth is in equilibrium with so unstable a crystal. Its own atoms' chemical potentials are on average 0.11 eV higher than those that are used, and one element's may be many times that, which would shift the formation energies, but not the levels.", "The remaining notes are on the crystal's structure and ground state.", "The crystal's relaxation began in space group Pna2_1 with 20 atoms in the primitive cell, and ended within 0.03 Å of the higher symmetry of space group Pnna."]}, "run_times": {"this_property": ["Our DFT code, r²SCAN single point, 2 runs (20 atoms): 9 s (36 k-points) and 17 s (120 k-points) on 4 vCPUs (AMD EPYC).", "Our DFT code, HSE06 single point (20 atoms, 24 k-points): 33 s on 16 vCPUs (AMD EPYC).", "Our DFT code, r²SCAN single point with band energies (20 atoms, 64 k-points, bands at 4 k-points): 13 s on 4 vCPUs (AMD EPYC).", "Our DFT code, r²SCAN DFPT Γ-point phonons, permittivity and Born charges with their ground state (20 atoms, 36 k-points, further k-points of its own for the field's response): 43 s on 16 vCPUs (AMD EPYC).", "pydefect, finite-size charge corrections, 11 runs: 2 to 3 s each on 4 vCPUs (AMD EPYC), summing to 32 s.", "Its runs, timed or not, include those on the perfect crystal, and any on an element, but not those behind its hull of competing phases."]}}